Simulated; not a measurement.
{"formula": "Au3ZnAl", "space_group": "Cmcm", "property": "orbital make-up of the electronic states", "method": {"name": "r²SCAN, with Löwdin's projections of the states", "program": "our DFT code", "known_error": "In our tests on 61 crystals, our DFT code and VASP agreed within 0.05 eV on a centre and 1 point on a share nine times in ten, but another choice of orbitals often changes a share by 10 to 60% of itself, and typically moves a centre by 0.1 eV, or by 0.3 for an early metal's d and 0.7 for a metal's p."}, "notes": ["Our DFT code projects the states on free atoms' orbitals, made orthogonal by Löwdin's method, and our own script averages over energy, so counts and shares are approximate.", "A shell's centre is the mean energy of the middle 80% of its filled states, over all its element's atoms, and its marks are the means around their 10% and 90% points. Its count includes its share of the bonds, so a formally empty shell has one too.", "In our tests against measurement (in arXiv:1505.05245 and arXiv:2007.11150), r²SCAN put the d states of Zn and Cd 1.6 to 3.2 eV too high.", "Energies are from the Fermi level, and states are counted down to −12 eV, or −17 for Zn 3d and Al 3p. A shell may have gaps between its marks, so its centre is a mean and needn't be a level. Weight in a distant band can pull a mark far out, and the centre too.", "Densities of states are of both spins, and are converged to about 5%, except beside narrow peaks and in dips. Those at the Fermi level are averaged over about 0.1 eV, so beside a steep edge they take in its tail.", "These states are calculated without spin–orbit coupling, which would split Au 5d."], "caution": "Some of these results are doubtful; see the notes after them.", "structure": {"cell": {"a": 4.43, "b": 16.429, "c": 4.433}, "sites": [["Au", "4c", 0, 0.06, 0.25], ["Au", "4c", 0, 0.2499, 0.25], ["Au", "4c", 0, 0.4396, 0.25], ["Zn", "4c", 0, 0.6515, 0.25], ["Al", "4c", 0, 0.8493, 0.25]], "relaxed_in": "r²SCAN", "starting_structure": "a calculated one from the Alexandria database"}, "values": {"filled_shells": {"Au 5d": {"electrons_per_atom": 9.7, "centre_eV": -5.33, "lower_mark_eV": -7.2, "upper_mark_eV": -3.5}, "Zn 3d": {"electrons_per_atom": 10.0, "centre_eV": -8.15, "lower_mark_eV": -8.5, "upper_mark_eV": -6.8}, "Al 3p": {"electrons_per_atom": 2.8, "centre_eV": -4.68, "lower_mark_eV": -8.6, "upper_mark_eV": -0.9}}, "states_at_the_fermi_level_per_eV_per_atom": 0.23, "mean_states_per_eV_per_atom_in_ranges_from_the_fermi_level": {"−1.5 to 0 eV": 0.25, "−0.3 to 0 eV": 0.23, "0 to 0.3 eV": 0.23, "0 to 1.5 eV": 0.26}, "shares_at_the_fermi_level_percent": {"Al 3p": 26, "Au 5d": 17, "Zn 3d": 1, "the rest": 57}, "states_at_the_fermi_level_per_eV_per_atom_of_its_element": {"Au 5d": 0.065, "Zn 3d": 0.006, "Al 3p": 0.3}}, "ground_state": {"method": "r²SCAN", "program": "our DFT code", "energy_above_hull_meV_per_atom": 42, "magnetic_order": "none"}, "notes_on_the_results": {"notes": ["Within 1.5 eV of the Fermi level the density of states, per eV and atom and averaged over about 0.1 eV, is highest (0.30) at the upper end of that range. Within 1.5 eV of the Fermi level it is lowest (0.22) at +0.45 eV.", "The rest of the states lies in shells that aren't named, such as most elements' outer s, or in no orbital, as between the atoms. At the Fermi level it is so large that the named shells are a poor description. Most metals' empty p shells aren't projected on, so their neighbours' counts and shares take in part of that weight.", "The remaining notes are on the crystal's structure and ground state.", "The crystal's relaxation began in space group C2/c with 10 atoms in the primitive cell, and ended within 0.03 Å of the higher symmetry of space group Cmcm.", "Started from a learned potential's guess instead, DFT relaxes the crystal into another form, with space group Cmcm and 16.26 Å³ per atom, which is 7 meV per atom lower, and which the energy above the hull doesn't count."]}, "run_times": {"this_property": ["Our DFT code, r²SCAN single point with density of states (10 atoms, 8×8×8 k-mesh, 15×15×15 k-mesh for the density of states): 32 s on 16 vCPUs (AMD EPYC)."]}}